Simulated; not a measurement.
{"material": "amorphous B₀.₆Ga₀.₄O₁.₅ on InAs", "family": "amorphous insulators on silicon, germanium and other cubic channels", "design": {"channel": "InAs", "host": "B", "guest": "Ga", "share": 0.4, "nitrogen": 0}, "what": "one periodic stack of amorphous B₀.₆Ga₀.₄O₁.₅ and InAs(001), with two interfaces", "formula": "Ga31In48As40B47O129", "method": "A stack is periodic, with two abrupt interfaces on InAs(001), and has no native oxide, interlayer, hydrogen or fixed charge. Both of the channel's faces end in In. The insulator has just enough extra anions to take the electrons of the faces' cut bonds. The insulator was melted and quenched between the faces by the learned potential PET-MAD, with every mass set to 25 u, under restraints that keep the channel whole, its back bonds free of anions, the anions apart and the film unpolarised. Then r²SCAN relaxed it for up to about eight steps at one k-point, with the channel's inner planes held, and lined up the two sides by the potentials at their atoms. The insulator's edges are medians over 6 cells of the glass alone, which PET-MAD quenched and r²SCAN relaxed. They are from PBE0 with 1/ε∞ of exact exchange, in one snapshot of PET-MAD's zero-point and 300 K vibrations. The channel's edges are HSE06's at r²SCAN's lattice, with the valence edge raised as spin–orbit coupling raises r²SCAN's. The code is our DFT code, but for the channel's lattice and spin–orbit shift and the glass's ε∞, which are VASP's.", "check_against_measurements": {"summary": "This method failed its check, against internal photoemission from one group on 12 channels and photoemission from seven groups on silicon. Between channels, a change in the insulator's conduction edge over the channel's valence edge was 0.68 eV off (root mean square), where 0.5 was allowed and predicting no change gives 0.70. A change of insulator was 0.69 eV off for electrons, against 0.64, and 0.87 for holes, against 0.92. Without silica, both were about twice as far off as predicting no change. Against internal photoemission, the conduction edges of insulators other than silica lay 0.5 eV too low on silicon, on average, and 0.5 eV too high on germanium. Barriers for holes were 0.7 eV too high on average, and Al₂O₃'s and HfO₂'s on silicon 0.9 to 2.3 eV too high. Nine of the alloy channels weren't compared, SiGe among them. The channel's gap, which the barrier for electrons subtracts, is unchecked, as are the density, the permittivity and the bonds.", "properties": {}}, "caveats": ["The potential feels no long-range field, and it sets where the ions near the interface end up, and so the interface's dipole. Melting eight pairs again in r²SCAN moved their mean barriers by up to 0.7 eV, and the standard errors leave that out.", "A stack has a gap if r²SCAN gives it over 0.3 eV at its one k-point. The others are averaged in, and the mean is unsound if they are the majority.", "By our own rule, a cell is partly crystallised if its cations' strongest Bragg peak is over half a perfect crystal's. Glassy ones have 0.15 to 0.4 of it, and some lie between.", "The hybrid's gaps of these glasses can miss those of real films by about 2 eV either way. Silica's is 9.9 eV against a measured 8.9 (Afanas'ev and Stesmans, 2000)."], "this_stack": {"electron_barrier_ev": 3.094, "hole_barrier_ev": 4.019, "r2scan_gap_at_one_k_point_ev": 1.338}, "mean_of_all_stacks": {"electron_barrier_ev": 3.417, "hole_barrier_ev": 3.695, "percent_with_a_gap": 100.0}, "partly_crystallised": false, "strongest_bragg_peak_of_the_cations": 0.121, "mean_atom_of_the_channel_faces": {"bonds_to_insulator_anions": 2.562, "bonds_to_insulator_cations": 0.188, "bonds_along_the_face": 0.0, "share_with_under_four_bonds": 0.062}, "largest_force_left_ev_angstrom": 0.221, "quench_ps": 14.4, "structure_from_learned_potential": {"lattice_angstrom": [[12.219, 0.0, 0.0], [0.0, 12.219, 0.0], [0.0, 0.0, 33.865]], "sites_fractional": [["In", 0.9706, 0.9735, 0.4468], ["In", 0.293, 0.2714, 0.4495], ["In", 0.0225, 0.5074, 0.4541], ["In", 0.2781, 0.7536, 0.4576], ["In", 0.5265, 0.9793, 0.4555], ["In", 0.7538, 0.2384, 0.4422], ["In", 0.5086, 0.4924, 0.4365], ["In", 0.7295, 0.7318, 0.4532], ["As", 0.1372, 0.3734, 0.4088], ["As", 0.3861, 0.1101, 0.4108], ["As", 0.1306, 0.8691, 0.4099], ["As", 0.3778, 0.6331, 0.4038], ["As", 0.633, 0.3643, 0.3975], ["As", 0.8858, 0.1201, 0.4004], ["As", 0.6387, 0.8728, 0.4014], ["As", 0.8784, 0.6221, 0.41], ["In", 0.0101, 0.2566, 0.3609], ["In", 0.2477, 0.0017, 0.3629], ["In", 0.9986, 0.7496, 0.3626], ["In", 0.2503, 0.5018, 0.361], ["In", 0.4931, 0.2405, 0.3601], ["In", 0.7536, 0.0026, 0.3575], ["In", 0.5043, 0.7548, 0.359], ["In", 0.7577, 0.5056, 0.3604], ["As", 0.125, 0.125, 0.3157], ["As", 0.375, 0.375, 0.3157], ["As", 0.125, 0.625, 0.3157], ["As", 0.375, 0.875, 0.3157], ["As", 0.625, 0.125, 0.3157], ["As", 0.875, 0.375, 0.3157], ["As", 0.625, 0.625, 0.3157], ["As", 0.875, 0.875, 0.3157], ["In", 0.0, 0.0, 0.2706], ["In", 0.25, 0.25, 0.2706], ["In", 0.0, 0.5, 0.2706], ["In", 0.25, 0.75, 0.2706], ["In", 0.5, 0.0, 0.2706], ["In", 0.75, 0.25, 0.2706], ["In", 0.5, 0.5, 0.2706], ["In", 0.75, 0.75, 0.2706], ["As", 0.125, 0.375, 0.2255], ["As", 0.375, 0.125, 0.2255], ["As", 0.125, 0.875, 0.2255], ["As", 0.375, 0.625, 0.2255], ["As", 0.625, 0.375, 0.2255], ["As", 0.875, 0.125, 0.2255], ["As", 0.625, 0.875, 0.2255], ["As", 0.875, 0.625, 0.2255], ["In", 0.0, 0.25, 0.1804], ["In", 0.25, 0.0, 0.1804], ["In", 0.0, 0.75, 0.1804], ["In", 0.25, 0.5, 0.1804], ["In", 0.5, 0.25, 0.1804], ["In", 0.75, 0.0, 0.1804], ["In", 0.5, 0.75, 0.1804], ["In", 0.75, 0.5, 0.1804], ["As", 0.125, 0.125, 0.1353], ["As", 0.375, 0.375, 0.1353], ["As", 0.125, 0.625, 0.1353], ["As", 0.375, 0.875, 0.1353], ["As", 0.625, 0.125, 0.1353], ["As", 0.875, 0.375, 0.1353], ["As", 0.625, 0.625, 0.1353], ["As", 0.875, 0.875, 0.1353], ["In", 0.9968, 0.005, 0.0901], ["In", 0.2464, 0.2547, 0.09], ["In", 0.9958, 0.4979, 0.0893], ["In", 0.2519, 0.7496, 0.0918], ["In", 0.4956, 0.0042, 0.0897], ["In", 0.7554, 0.2493, 0.09], ["In", 0.4967, 0.5037, 0.0904], ["In", 0.7464, 0.7518, 0.0905], ["As", 0.1252, 0.3807, 0.0431], ["As", 0.3704, 0.1334, 0.0442], ["As", 0.1383, 0.8851, 0.0481], ["As", 0.3714, 0.6307, 0.0443], ["As", 0.6357, 0.3892, 0.048], ["As", 0.8806, 0.1293, 0.0436], ["As", 0.6113, 0.867, 0.0483], ["As", 0.8675, 0.6239, 0.0441], ["In", 0.028, 0.2381, 0.9969], ["In", 0.2687, 0.9879, 0.9973], ["In", 0.0066, 0.7574, 0.0111], ["In", 0.2284, 0.5307, 0.9994], ["In", 0.5231, 0.2493, 0.0081], ["In", 0.7378, 0.9983, 0.0087], ["In", 0.4736, 0.7665, 0.9953], ["In", 0.7214, 0.5335, 0.9952], ["Ga", 0.2109, 0.3682, 0.9104], ["B", 0.0052, 0.4697, 0.9111], ["B", 0.4092, 0.9974, 0.7292], ["Ga", 0.8262, 0.5463, 0.63], ["Ga", 0.0579, 0.6648, 0.9291], ["O", 0.5326, 0.1637, 0.661], ["Ga", 0.2808, 0.79, 0.9095], ["O", 0.7022, 0.0223, 0.7131], ["O", 0.8338, 0.3071, 0.5904], ["O", 0.7266, 0.6726, 0.5591], ["Ga", 0.8073, 0.401, 0.7909], ["O", 0.9766, 0.7851, 0.9495], ["Ga", 0.8489, 0.0242, 0.7132], ["O", 0.2122, 0.4437, 0.7916], ["O", 0.4631, 0.564, 0.7499], ["B", 0.0995, 0.009, 0.6418], ["O", 0.6283, 0.5894, 0.4707], ["B", 0.8211, 0.9046, 0.5147], ["O", 0.4971, 0.6794, 0.5104], ["O", 0.1133, 0.4848, 0.9184], ["Ga", 0.8203, 0.6243, 0.8867], ["B", 0.6387, 0.1088, 0.5079], ["Ga", 0.482, 0.4851, 0.7964], ["O", 0.8314, 0.0535, 0.6002], ["B", 0.7295, 0.0379, 0.8567], ["O", 0.6931, 0.2384, 0.63], ["B", 0.9177, 0.0908, 0.829], ["O", 0.8649, 0.9867, 0.4929], ["Ga", 0.0164, 0.2127, 0.655], ["Ga", 0.1168, 0.7189, 0.8389], ["B", 0.6923, 0.5515, 0.8289], ["B", 0.7003, 0.7268, 0.6496], ["B", 0.5206, 0.7875, 0.6222], ["B", 0.3999, 0.5032, 0.6458], ["O", 0.1518, 0.6336, 0.643], ["O", 0.1378, 0.26, 0.9379], ["O", 0.3338, 0.9535, 0.704], ["Ga", 0.5232, 0.4363, 0.7159], ["O", 0.4797, 0.0883, 0.9119], ["Ga", 0.4509, 0.6374, 0.9053], ["O", 0.5212, 0.9748, 0.7227], ["O", 0.7455, 0.5328, 0.7901], ["Ga", 0.5335, 0.0189, 0.9538], ["B", 0.3598, 0.5454, 0.5739], ["O", 0.2006, 0.3657, 0.8556], ["B", 0.9299, 0.746, 0.5257], ["B", 0.8874, 0.3012, 0.9221], ["Ga", 0.186, 0.9908, 0.7061], ["O", 0.4986, 0.3736, 0.9587], ["O", 0.1412, 0.1031, 0.976], ["O", 0.3076, 0.6452, 0.5763], ["B", 0.6179, 0.2363, 0.6612], ["O", 0.8389, 0.0415, 0.8509], ["O", 0.1012, 0.0924, 0.6698], ["Ga", 0.4631, 0.1272, 0.5523], ["O", 0.5543, 0.0831, 0.5968], ["O", 0.4217, 0.6752, 0.8021], ["Ga", 0.7262, 0.3506, 0.8708], ["B", 0.5793, 0.6034, 0.5074], ["O", 0.2725, 0.2704, 0.5115], ["O", 0.4664, 0.7423, 0.5924], ["B", 0.1082, 0.6956, 0.4949], ["B", 0.2349, 0.9915, 0.9067], ["O", 0.6076, 0.1136, 0.9878], ["O", 0.9461, 0.5668, 0.9153], ["B", 0.6129, 0.052, 0.7332], ["O", 0.294, 0.8288, 0.5995], ["B", 0.5944, 0.3867, 0.9353], ["O", 0.9095, 0.7355, 0.8688], ["O", 0.4189, 0.3794, 0.4687], ["O", 0.5836, 0.5115, 0.8333], ["Ga", 0.7855, 0.7958, 0.5813], ["B", 0.444, 0.672, 0.7615], ["O", 0.4932, 0.2709, 0.5475], ["B", 0.2775, 0.0731, 0.7747], ["Ga", 0.7484, 0.3964, 0.7003], ["B", 0.3969, 0.4081, 0.9361], ["O", 0.021, 0.7471, 0.668], ["O", 0.5898, 0.3448, 0.8965], ["O", 0.8236, 0.8048, 0.8089], ["B", 0.73, 0.9312, 0.9197], ["O", 0.7587, 0.9112, 0.5474], ["O", 0.0778, 0.243, 0.6079], ["B", 0.0405, 0.6537, 0.6475], ["O", 0.5408, 0.0489, 0.5143], ["B", 0.3514, 0.7396, 0.5898], ["O", 0.3304, 0.5829, 0.6611], ["O", 0.6105, 0.8255, 0.487], ["O", 0.9392, 0.2017, 0.8349], ["O", 0.2644, 0.9426, 0.8714], ["O", 0.1787, 0.9336, 0.6526], ["O", 0.756, 0.6519, 0.9353], ["O", 0.0143, 0.6844, 0.7534], ["O", 0.4671, 0.8347, 0.6549], ["Ga", 0.7199, 0.6386, 0.7331], ["B", 0.811, 0.296, 0.6318], ["B", 0.1771, 0.2887, 0.6085], ["O", 0.2448, 0.7499, 0.8137], ["B", 0.1541, 0.3914, 0.6725], ["O", 0.5852, 0.6978, 0.9063], ["Ga", 0.333, 0.9177, 0.6394], ["O", 0.7121, 0.6685, 0.8383], ["O", 0.3614, 0.3152, 0.9104], ["B", 0.6999, 0.5685, 0.5586], ["O", 0.7004, 0.1513, 0.5366], ["B", 0.492, 0.0976, 0.6315], ["O", 0.0529, 0.5878, 0.8365], ["O", 0.2514, 0.2737, 0.5794], ["B", 0.9104, 0.7861, 0.8341], ["O", 0.7967, 0.3647, 0.5255], ["O", 0.6578, 0.1192, 0.4681], ["B", 0.9579, 0.5992, 0.7389], ["O", 0.0016, 0.6801, 0.5065], ["Ga", 0.9006, 0.8238, 0.6753], ["O", 0.8358, 0.8974, 0.9216], ["O", 0.7676, 0.4893, 0.5787], ["O", 0.007, 0.4947, 0.7486], ["O", 0.6625, 0.93, 0.9521], ["Ga", 0.5163, 0.0902, 0.8608], ["O", 0.9682, 0.5791, 0.6327], ["O", 0.4294, 0.9297, 0.979], ["O", 0.8074, 0.775, 0.6371], ["O", 0.9756, 0.0316, 0.8031], ["O", 0.3157, 0.1084, 0.5491], ["O", 0.3004, 0.4342, 0.957], ["Ga", 0.5413, 0.8232, 0.7036], ["B", 0.8768, 0.3895, 0.4978], ["O", 0.4566, 0.4341, 0.6693], ["O", 0.8619, 0.6018, 0.7183], ["O", 0.9506, 0.3852, 0.8132], ["Ga", 0.5863, 0.2419, 0.7935], ["O", 0.8078, 0.4049, 0.6512], ["O", 0.0878, 0.9371, 0.742], ["O", 0.9287, 0.7691, 0.5639], ["O", 0.1184, 0.6473, 0.9788], ["Ga", 0.453, 0.3472, 0.8689], ["O", 0.9548, 0.3755, 0.9018], ["B", 0.6464, 0.6718, 0.9379], ["O", 0.6701, 0.7497, 0.6925], ["O", 0.8776, 0.8725, 0.7269], ["O", 0.6305, 0.3038, 0.6927], ["Ga", 0.0485, 0.0901, 0.7618], ["O", 0.8687, 0.8863, 0.9917], ["B", 0.3183, 0.995, 0.8392], ["O", 0.0725, 0.3234, 0.6898], ["O", 0.4257, 0.9911, 0.8364], ["O", 0.6113, 0.533, 0.5372], ["O", 0.0431, 0.2538, 0.7766], ["O", 0.1693, 0.7848, 0.5024], ["Ga", 0.7068, 0.1261, 0.5888], ["O", 0.8872, 0.9748, 0.6617], ["O", 0.7131, 0.3075, 0.8168], ["O", 0.4347, 0.4911, 0.907], ["O", 0.1484, 0.6182, 0.4686], ["O", 0.4503, 0.7603, 0.7388], ["B", 0.8904, 0.857, 0.9538], ["O", 0.3572, 0.496, 0.5384], ["O", 0.8389, 0.3471, 0.74], ["O", 0.8016, 0.2592, 0.9014], ["O", 0.367, 0.7176, 0.8674], ["O", 0.8492, 0.7951, 0.4998], ["O", 0.6869, 0.9682, 0.8851], ["O", 0.1755, 0.4891, 0.6886], ["O", 0.6588, 0.5075, 0.716], ["O", 0.6763, 0.7312, 0.7722], ["Ga", 0.9899, 0.3433, 0.7347], ["O", 0.0199, 0.0058, 0.6135], ["O", 0.9601, 0.4569, 0.5066], ["Ga", 0.4045, 0.3651, 0.5237], ["B", 0.3427, 0.7164, 0.827], ["O", 0.7025, 0.6128, 0.6439], ["O", 0.4107, 0.4949, 0.6057], ["O", 0.8718, 0.2236, 0.6555], ["O", 0.1995, 0.1074, 0.748], ["O", 0.3706, 0.7145, 0.9439], ["O", 0.8674, 0.3477, 0.4607], ["B", 0.2202, 0.571, 0.6638], ["O", 0.2089, 0.3567, 0.6399], ["O", 0.9435, 0.1304, 0.7259], ["O", 0.3925, 0.0533, 0.6339], ["B", 0.5096, 0.7812, 0.4928], ["O", 0.2492, 0.0468, 0.8124], ["B", 0.1651, 0.1535, 0.9408], ["O", 0.3742, 0.4268, 0.8296], ["B", 0.9821, 0.276, 0.8102], ["B", 0.7998, 0.3837, 0.5645], ["B", 0.2722, 0.2103, 0.5466], ["O", 0.7635, 0.4975, 0.8609], ["O", 0.2341, 0.9183, 0.9373], ["B", 0.734, 0.7355, 0.8063], ["O", 0.0113, 0.8166, 0.8172], ["O", 0.3818, 0.0577, 0.761], ["O", 0.2109, 0.0991, 0.909], ["O", 0.4872, 0.2294, 0.8357], ["B", 0.2589, 0.4103, 0.826], ["O", 0.5223, 0.3631, 0.765], ["O", 0.6313, 0.7901, 0.6225], ["Ga", 0.0732, 0.4904, 0.7996], ["O", 0.9041, 0.2735, 0.9599], ["O", 0.1484, 0.7327, 0.8931], ["B", 0.9086, 0.0159, 0.6239], ["O", 0.6013, 0.655, 0.9754], ["O", 0.6869, 0.4317, 0.9477], ["O", 0.6527, 0.0957, 0.8369], ["O", 0.5951, 0.1345, 0.7573], ["Ga", 0.9926, 0.8314, 0.7608], ["O", 0.4209, 0.8398, 0.4786]]}, "structure_after_r2scan": {"lattice_angstrom": [[12.219, 0.0, 0.0], [0.0, 12.219, 0.0], [0.0, 0.0, 33.865]], "sites_fractional": [["In", 0.9703, 0.9681, 0.4469], ["In", 0.2887, 0.269, 0.4486], ["In", 0.02, 0.5027, 0.4563], ["In", 0.2755, 0.7489, 0.4575], ["In", 0.522, 0.9763, 0.4541], ["In", 0.7516, 0.2315, 0.4437], ["In", 0.5082, 0.4863, 0.4365], ["In", 0.7273, 0.7299, 0.4539], ["As", 0.1335, 0.3724, 0.409], ["As", 0.3828, 0.1079, 0.4104], ["As", 0.131, 0.8659, 0.4101], ["As", 0.3778, 0.6285, 0.4044], ["As", 0.6348, 0.3598, 0.3982], ["As", 0.8858, 0.1172, 0.4014], ["As", 0.6379, 0.87, 0.4012], ["As", 0.8777, 0.6194, 0.4115], ["In", 0.0075, 0.2546, 0.3609], ["In", 0.2459, 0.9995, 0.3625], ["In", 0.9971, 0.7472, 0.3631], ["In", 0.2488, 0.5001, 0.3613], ["In", 0.4921, 0.2394, 0.3604], ["In", 0.7527, 0.0016, 0.3579], ["In", 0.5025, 0.7522, 0.3593], ["In", 0.7568, 0.5041, 0.361], ["As", 0.125, 0.125, 0.3157], ["As", 0.375, 0.375, 0.3157], ["As", 0.125, 0.625, 0.3157], ["As", 0.375, 0.875, 0.3157], ["As", 0.625, 0.125, 0.3157], ["As", 0.875, 0.375, 0.3157], ["As", 0.625, 0.625, 0.3157], ["As", 0.875, 0.875, 0.3157], ["In", 0.0, 0.0, 0.2706], ["In", 0.25, 0.25, 0.2706], ["In", 0.0, 0.5, 0.2706], ["In", 0.25, 0.75, 0.2706], ["In", 0.5, 0.0, 0.2706], ["In", 0.75, 0.25, 0.2706], ["In", 0.5, 0.5, 0.2706], ["In", 0.75, 0.75, 0.2706], ["As", 0.125, 0.375, 0.2255], ["As", 0.375, 0.125, 0.2255], ["As", 0.125, 0.875, 0.2255], ["As", 0.375, 0.625, 0.2255], ["As", 0.625, 0.375, 0.2255], ["As", 0.875, 0.125, 0.2255], ["As", 0.625, 0.875, 0.2255], ["As", 0.875, 0.625, 0.2255], ["In", 0.0, 0.25, 0.1804], ["In", 0.25, 0.0, 0.1804], ["In", 0.0, 0.75, 0.1804], ["In", 0.25, 0.5, 0.1804], ["In", 0.5, 0.25, 0.1804], ["In", 0.75, 0.0, 0.1804], ["In", 0.5, 0.75, 0.1804], ["In", 0.75, 0.5, 0.1804], ["As", 0.125, 0.125, 0.1353], ["As", 0.375, 0.375, 0.1353], ["As", 0.125, 0.625, 0.1353], ["As", 0.375, 0.875, 0.1353], ["As", 0.625, 0.125, 0.1353], ["As", 0.875, 0.375, 0.1353], ["As", 0.625, 0.625, 0.1353], ["As", 0.875, 0.875, 0.1353], ["In", 0.9948, 0.0066, 0.0903], ["In", 0.2426, 0.2582, 0.0894], ["In", 0.9931, 0.5005, 0.089], ["In", 0.2477, 0.753, 0.0917], ["In", 0.4933, 0.0063, 0.0896], ["In", 0.7525, 0.2518, 0.0904], ["In", 0.4959, 0.5037, 0.0906], ["In", 0.7432, 0.7542, 0.0903], ["As", 0.1197, 0.3828, 0.0419], ["As", 0.3641, 0.1328, 0.0439], ["As", 0.1328, 0.8858, 0.0468], ["As", 0.3667, 0.6301, 0.0456], ["As", 0.6328, 0.39, 0.0476], ["As", 0.8754, 0.1298, 0.0443], ["As", 0.607, 0.8683, 0.0477], ["As", 0.8605, 0.6234, 0.0436], ["In", 0.0214, 0.2349, 0.9974], ["In", 0.2615, 0.9887, 0.9957], ["In", 0.9956, 0.7609, 0.0108], ["In", 0.2221, 0.5374, 0.9998], ["In", 0.5155, 0.2506, 0.0088], ["In", 0.7323, 0.0022, 0.008], ["In", 0.462, 0.7673, 0.9968], ["In", 0.7122, 0.5362, 0.9942], ["Ga", 0.2029, 0.3761, 0.9118], ["B", 0.9836, 0.4616, 0.914], ["B", 0.3897, 0.0003, 0.7296], ["Ga", 0.8097, 0.5433, 0.6308], ["Ga", 0.0398, 0.6528, 0.9302], ["O", 0.5136, 0.1586, 0.6599], ["Ga", 0.2561, 0.784, 0.9121], ["O", 0.6799, 0.0261, 0.7089], ["O", 0.8186, 0.3034, 0.5914], ["O", 0.7076, 0.6686, 0.5604], ["Ga", 0.7886, 0.3904, 0.7912], ["O", 0.9569, 0.7754, 0.949], ["Ga", 0.8257, 0.0283, 0.7094], ["O", 0.1876, 0.438, 0.7918], ["O", 0.443, 0.5629, 0.7507], ["B", 0.0835, 0.9879, 0.6389], ["O", 0.6229, 0.5879, 0.4709], ["B", 0.8223, 0.8941, 0.5154], ["O", 0.491, 0.6779, 0.5105], ["O", 0.0912, 0.4828, 0.9217], ["Ga", 0.7989, 0.6145, 0.8872], ["B", 0.6263, 0.1058, 0.5073], ["Ga", 0.4608, 0.4766, 0.7943], ["O", 0.8253, 0.0606, 0.5971], ["B", 0.7015, 0.0351, 0.8543], ["O", 0.6706, 0.239, 0.6281], ["B", 0.8878, 0.0808, 0.8212], ["O", 0.8579, 0.9752, 0.4914], ["Ga", 0.9851, 0.1894, 0.6639], ["Ga", 0.0903, 0.7199, 0.84], ["B", 0.6702, 0.5348, 0.8309], ["B", 0.675, 0.7235, 0.6499], ["B", 0.4908, 0.7641, 0.6234], ["B", 0.3729, 0.488, 0.6455], ["O", 0.1323, 0.6404, 0.6458], ["O", 0.1385, 0.2665, 0.9413], ["O", 0.3168, 0.9431, 0.7081], ["Ga", 0.5059, 0.4224, 0.7148], ["O", 0.4586, 0.0888, 0.9148], ["Ga", 0.4358, 0.6489, 0.9059], ["O", 0.5016, 0.974, 0.7234], ["O", 0.7213, 0.5179, 0.7927], ["Ga", 0.5243, 0.0191, 0.9543], ["B", 0.3344, 0.5271, 0.5731], ["O", 0.1796, 0.3771, 0.8577], ["B", 0.9304, 0.7319, 0.5292], ["B", 0.877, 0.2776, 0.9217], ["Ga", 0.1712, 0.9766, 0.7036], ["O", 0.4887, 0.3798, 0.9597], ["O", 0.1375, 0.1046, 0.9763], ["O", 0.2772, 0.6251, 0.5756], ["B", 0.5975, 0.2325, 0.6597], ["O", 0.8071, 0.0321, 0.8418], ["O", 0.0818, 0.0672, 0.6681], ["Ga", 0.4503, 0.1243, 0.5523], ["O", 0.5424, 0.0752, 0.5964], ["O", 0.3995, 0.6754, 0.8038], ["Ga", 0.7142, 0.3355, 0.8719], ["B", 0.5715, 0.6006, 0.5071], ["O", 0.2745, 0.2577, 0.511], ["O", 0.4387, 0.7093, 0.595], ["B", 0.1108, 0.687, 0.4973], ["B", 0.219, 0.9979, 0.9031], ["O", 0.599, 0.1147, 0.9879], ["O", 0.9229, 0.5581, 0.9167], ["B", 0.5938, 0.0519, 0.7317], ["O", 0.2798, 0.8184, 0.5894], ["B", 0.5871, 0.3833, 0.9372], ["O", 0.8824, 0.7279, 0.8687], ["O", 0.4178, 0.3718, 0.468], ["O", 0.5582, 0.4893, 0.8348], ["Ga", 0.7796, 0.785, 0.5813], ["B", 0.4227, 0.6698, 0.7633], ["O", 0.4872, 0.2663, 0.5493], ["B", 0.2555, 0.0859, 0.7688], ["Ga", 0.7309, 0.3905, 0.7005], ["B", 0.3909, 0.4168, 0.9353], ["O", 0.9965, 0.7522, 0.6675], ["O", 0.5816, 0.3374, 0.8994], ["O", 0.7956, 0.7877, 0.808], ["B", 0.7172, 0.9311, 0.9191], ["O", 0.7618, 0.9029, 0.5485], ["O", 0.0389, 0.2131, 0.6139], ["B", 0.02, 0.657, 0.6487], ["O", 0.527, 0.0484, 0.5135], ["B", 0.3268, 0.7189, 0.5867], ["O", 0.3064, 0.5703, 0.6603], ["O", 0.6076, 0.8224, 0.4873], ["O", 0.9212, 0.1868, 0.831], ["O", 0.2277, 0.9593, 0.8654], ["O", 0.1703, 0.9179, 0.6487], ["O", 0.7351, 0.6467, 0.9354], ["O", 0.9877, 0.6911, 0.7538], ["O", 0.4331, 0.8169, 0.6542], ["Ga", 0.6923, 0.6362, 0.7301], ["B", 0.7906, 0.2929, 0.6324], ["B", 0.1286, 0.2705, 0.6064], ["O", 0.2197, 0.7443, 0.8148], ["B", 0.1224, 0.3825, 0.6682], ["O", 0.5663, 0.7169, 0.9098], ["Ga", 0.3149, 0.905, 0.6301], ["O", 0.6826, 0.6537, 0.8396], ["O", 0.3554, 0.3298, 0.9082], ["B", 0.686, 0.5632, 0.5588], ["O", 0.6896, 0.1475, 0.5357], ["B", 0.4792, 0.087, 0.6309], ["O", 0.0271, 0.5879, 0.8374], ["O", 0.1842, 0.2626, 0.5716], ["B", 0.882, 0.7777, 0.8339], ["O", 0.7889, 0.3628, 0.5261], ["O", 0.6486, 0.1133, 0.4676], ["B", 0.9336, 0.6034, 0.7407], ["O", 0.0062, 0.6695, 0.5107], ["Ga", 0.8749, 0.8258, 0.6752], ["O", 0.822, 0.8936, 0.9199], ["O", 0.7549, 0.4864, 0.5792], ["O", 0.9865, 0.4995, 0.7508], ["O", 0.653, 0.9313, 0.9524], ["Ga", 0.4861, 0.1056, 0.8637], ["O", 0.9508, 0.5774, 0.6353], ["O", 0.4202, 0.9284, 0.9791], ["O", 0.7784, 0.7794, 0.6375], ["O", 0.9367, 0.0262, 0.7913], ["O", 0.3028, 0.1106, 0.5569], ["O", 0.2928, 0.4496, 0.9545], ["Ga", 0.5085, 0.8212, 0.703], ["B", 0.8718, 0.3851, 0.4991], ["O", 0.4321, 0.4225, 0.6696], ["O", 0.8376, 0.6, 0.7202], ["O", 0.9334, 0.3751, 0.8139], ["Ga", 0.5685, 0.2342, 0.7953], ["O", 0.7892, 0.4028, 0.6516], ["O", 0.0716, 0.9328, 0.7411], ["O", 0.9213, 0.7462, 0.5679], ["O", 0.1075, 0.6494, 0.9791], ["Ga", 0.453, 0.3741, 0.8682], ["O", 0.9362, 0.3657, 0.9058], ["B", 0.628, 0.676, 0.9393], ["O", 0.6412, 0.7485, 0.6929], ["O", 0.8554, 0.88, 0.7261], ["O", 0.611, 0.2994, 0.6917], ["Ga", 0.0324, 0.0877, 0.7563], ["O", 0.862, 0.8911, 0.9899], ["B", 0.2841, 0.0158, 0.8356], ["O", 0.049, 0.3156, 0.6898], ["O", 0.3918, 0.021, 0.8352], ["O", 0.6, 0.5265, 0.5365], ["O", 0.0223, 0.2483, 0.7738], ["O", 0.1718, 0.7765, 0.5043], ["Ga", 0.6941, 0.1253, 0.588], ["O", 0.8644, 0.9746, 0.6587], ["O", 0.6996, 0.2943, 0.8176], ["O", 0.438, 0.5011, 0.907], ["O", 0.1482, 0.6113, 0.4698], ["O", 0.4267, 0.7585, 0.7405], ["B", 0.8771, 0.8543, 0.9524], ["O", 0.3455, 0.4849, 0.5368], ["O", 0.8236, 0.344, 0.7399], ["O", 0.7913, 0.2399, 0.8998], ["O", 0.3458, 0.7247, 0.8687], ["O", 0.8542, 0.7847, 0.5024], ["O", 0.6701, 0.9705, 0.8856], ["O", 0.1467, 0.4798, 0.6843], ["O", 0.6378, 0.4993, 0.7165], ["O", 0.6468, 0.7132, 0.773], ["Ga", 0.9753, 0.3522, 0.7349], ["O", 0.0029, 0.9791, 0.6114], ["O", 0.9557, 0.4512, 0.5086], ["Ga", 0.4, 0.3558, 0.5226], ["B", 0.3193, 0.7169, 0.8282], ["O", 0.6883, 0.6092, 0.6473], ["O", 0.3778, 0.4725, 0.6054], ["O", 0.8418, 0.2199, 0.6579], ["O", 0.1792, 0.1106, 0.7403], ["O", 0.3494, 0.7118, 0.9458], ["O", 0.8644, 0.3425, 0.4621], ["B", 0.1957, 0.5648, 0.6626], ["O", 0.1669, 0.3493, 0.6336], ["O", 0.9326, 0.1289, 0.7176], ["O", 0.3833, 0.0355, 0.6347], ["B", 0.5062, 0.7789, 0.4925], ["O", 0.2188, 0.0617, 0.8058], ["B", 0.1622, 0.1588, 0.9418], ["O", 0.3513, 0.4346, 0.8294], ["B", 0.9635, 0.266, 0.8081], ["B", 0.7885, 0.3806, 0.5652], ["B", 0.2502, 0.2052, 0.547], ["O", 0.741, 0.4858, 0.8631], ["O", 0.2251, 0.9219, 0.933], ["B", 0.7056, 0.7181, 0.8067], ["O", 0.9822, 0.8169, 0.8186], ["O", 0.3629, 0.0754, 0.7574], ["O", 0.2037, 0.1068, 0.9091], ["O", 0.4724, 0.2444, 0.8377], ["B", 0.2384, 0.4136, 0.8268], ["O", 0.5026, 0.3546, 0.7642], ["O", 0.5998, 0.7739, 0.6232], ["Ga", 0.0509, 0.4862, 0.8026], ["O", 0.9015, 0.2311, 0.9564], ["O", 0.1259, 0.7277, 0.8941], ["B", 0.894, 0.0091, 0.6206], ["O", 0.585, 0.6533, 0.9766], ["O", 0.6822, 0.4223, 0.95], ["O", 0.6204, 0.094, 0.8375], ["O", 0.5828, 0.1321, 0.7572], ["Ga", 0.9663, 0.8389, 0.762], ["O", 0.4185, 0.8373, 0.4775]]}, "definitions": "The barrier for holes is the channel's valence edge less the insulator's, and that for electrons is the insulator's conduction edge less the channel's. By our own rule, the glass's valence edge passes over one filled level for every 20 anions, which in oxides usually puts it 0.2 to 0.7 eV under the highest, and with nitrogen can put it further. Its conduction edge passes over up to as many empty levels that are spread over fewer than ten atoms.", "run_times": ["r²SCAN and HSE06 on the channel's crystal in our DFT code (8 atoms): 52 s on 16 vCPUs (AMD EPYC).", "melt, quench and vibrations of the glass with PET-MAD, 6 runs (125 atoms): 2,158 to 3,386 s each on 4 vCPUs (AMD EPYC).", "r²SCAN relaxation of the glass in our DFT code, 6 runs (125 atoms): 205 to 811 s each on 16 vCPUs (AMD EPYC, Intel Xeon).", "levels of the glass in our DFT code, once with HSE06 and twice with dielectric-dependent PBE0, 6 runs (125 atoms): 286 to 542 s each on 16 vCPUs (AMD EPYC).", "melt and quench of the insulator on the channel with PET-MAD, 10 runs (295 atoms): 752 to 2,390 s each on 16 vCPUs (AMD EPYC, Intel Xeon).", "r²SCAN relaxation of the stack in our DFT code, 10 runs (295 atoms): 322 to 538 s each on 16 vCPUs (AMD EPYC, Intel Xeon)."]}